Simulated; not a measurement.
{"formula": "C6H10O3", "space_group": "P3_2", "property": "effective masses", "method": {"name": "r²SCAN+rVV10 without spin–orbit coupling or phonons, as the bare bands' conductivity masses, averaged over each edge's carriers at 300 K", "program": "The DFT code and BoltzTraP2 26.3.1"}, "notes": ["A carrier's mass is the harmonic mean over directions.", "The distance to the next band is the least at one k-point, among the states within 0.1 eV of the edge.", "A density-of-states mass gives the effective density of states at 300 K, and can lie under the conductivity mass where a band isn't parabolic.", "The remaining notes are on the crystal's structure and ground state.", "In a crystal of molecules, the gap in r²SCAN+rVV10 was typically 35 to 45% narrower than by G₀W₀ in our tests."], "values": {"electron_mass_mₑ": 5.1, "electron_masses_by_direction_mₑ": {"in the ab plane": 6.0, "along c": 3.8}, "electron_density_of_states_mass_mₑ": 3.8, "effective_density_of_conduction_states_at_300_K_per_cm3": 1.8e+20, "conduction_bottom_at": "Γ", "distance_to_the_next_conduction_band_eV": 0.04, "hole_mass_mₑ": 19, "hole_masses_by_direction_mₑ": {"in the ab plane": 23, "along c": 15}, "hole_density_of_states_mass_mₑ": 9.7, "effective_density_of_valence_states_at_300_K_per_cm3": 7.6e+20, "valence_top_at": "Γ", "distance_to_the_next_valence_band_eV": 0.03}, "structure": {"cell": {"a": 9.548, "c": 5.949}, "sites": [["C", "3a", 0.0057, 0.3481, 0], ["C", "3a", 0.0765, 0.4923, 0.8393], ["C", "3a", 0.1157, 0.3816, 0.2017], ["C", "3a", 0.2295, 0.0395, 0.2041], ["C", "3a", 0.3524, 0.1962, 0.0937], ["C", "3a", 0.4686, 0.1648, 0.4078], ["H", "3a", 0.0363, 0.8421, 0.1196], ["H", "3a", 0.0699, 0.2785, 0.3162], ["H", "3a", 0.0899, 0.5994, 0.9256], ["H", "3a", 0.126, 0.4844, 0.2969], ["H", "3a", 0.1951, 0.518, 0.7797], ["H", "3a", 0.1645, 0.0715, 0.3297], ["H", "3a", 0.1761, 0.7628, 0.4805], ["H", "3a", 0.4253, 0.2057, 0.5496], ["H", "3a", 0.4705, 0.0003, 0.0256], ["H", "3a", 0.5866, 0.1801, 0.4454], ["O", "3a", 0.0655, 0.1902, 0.7083], ["O", "3a", 0.3395, 0.2541, 0.9184], ["O", "3a", 0.4873, 0.2683, 0.215]], "relaxed_in": "r²SCAN+rVV10", "starting_structure": "a measured one from the Crystallography Open Database"}, "ground_state": {"method": "r²SCAN+rVV10", "program": "dft", "energy_above_hull_meV_per_atom": 152, "magnetic_order": "none"}, "notes_on_the_results": {"notes": ["The remaining notes are on the crystal's structure and ground state.", "Its volume ends 6% smaller than in the measured structure from which it began. The calculation leaves out thermal and zero-point expansion.", "Another structure of this formula, a measured one (COD 1564307) in space group P2_1/c, made of separate C₆H₁₀O₃ molecules whose atoms are bonded differently, lies 21 meV per atom below the crystal."], "on_the_method": {"known_error": "We have no test on crystals of molecules or on bands as narrow as its electrons' and holes', whose masses depend strongly on the functional, and whose real carriers often hop as small polarons."}}, "run_times": {"this_property": ["r²SCAN+rVV10 single point with band energies, 4 runs (57 atoms, 24 k-points): from 7 s (bands at 30 k-points) to 2.4 min (bands at 320 k-points) on 16 vCPUs, summing to 4.0 min.", "BoltzTraP2, band interpolation and Boltzmann transport (57 atoms, 7 bands, 79 irreducible k-points): 4 s on 4 vCPUs (AMD EPYC).", "Together these used 64 vCPU-minutes."]}}